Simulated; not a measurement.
{"property": "capture of carriers at a defect's level", "host": "monoclinic ZrO₂", "formula": "ZrO2", "space_group": "P2_1/c", "defect": "Cu on a site of Zr", "symbol": "Cu_Zr", "level": "(-2/-3)", "series": ["Capture at the levels of Cu_Zr in monoclinic ZrO₂", "Capture at the (-2/-3) level of Cu_Zr in monoclinic ZrO₂, alone and with a neighbouring defect", "Capture at the (-2/-3) level of defects on a site of Zr in monoclinic ZrO₂", "Capture at the (-2/-3) level of Cu on a cation's site, in several hosts"], "method": "Every value is calculated by DFT, and not measured, in our plane-wave PAW DFT code. Each is under its method's name: the screened hybrid HSE06; DD-r²SCAN, which is r²SCAN with a share of 1/ε∞ = 0.206 of unscreened exact exchange; the middle-range hybrid HISS; or plain r²SCAN, whose gap is too narrow. The cell has 144 sites, on r²SCAN's lattice, with one mean-value k-point and smooth cutoffs centred on 510 eV (HSE06 and HISS) and 540 eV (DD-r²SCAN and r²SCAN). Each charge's start came from a search of many sites, shapes and spins in r²SCAN and HSE06. HSE06 relaxed those starts. To find two states that a downhill path joins, one charge's structure is then given the other charge and relaxed. Each method relaxed both states at those spins, and followed each along the line through the minima, with closed shells kept unpolarised. Lower electronic states were searched for at both minima's structures, and not at the other points. The points take a looser SCF tolerance than the default, which moved a test's energy by under 0.2 meV. Where the carrier leaves its orbital on the defect, the difference of the two curves is extended as a straight line. Levels have Kumagai and Oba's correction (Phys. Rev. B 89, 195205), and count from that method's own band edges. The ions beyond the cell are added, as a second vibration that a point charge displaces, to the relaxation energies, Huang–Rhys factors, light, barriers and cross-sections. Cross-sections follow Alkauskas, Yan and Van de Walle (Phys. Rev. B 90, 075202), on each method's anharmonic curves. All take HSE06's electron–phonon coupling with the bands within 26 meV of the edge, uncorrected for the cell's charge, and a point charge's Sommerfeld factor at HSE06's harmonic mean mass. That analysis is by our own code. There is no spin–orbit coupling, dispersion term, vibrational entropy or narrowing of the gap by vibrations.", "lab_check": {"result": "This kind missed most of the marks that were set before it was compared with measurements. Only its levels passed. The figures are HSE06's, mostly for Si, Ge and GaN, and no gate oxide or silicon nitride was checked.", "levels": "Passed in HSE06 and DD-r²SCAN, and missed in the other two. 55 of 57 were found, and missed by 0.13 eV on average (10% of the gap), and by up to 0.67. DD-r²SCAN's missed by 0.13, HISS's by 0.18 and r²SCAN's by 0.28. Differences within a host missed by 0.14 eV, which is 90% of their mean size, though those over 0.2 eV had the right sign in 93% of pairs. The only three in oxides (Ga₂O₃ and ZnO) were all about 0.4 eV too shallow (34 to 71% of their depth). HSE06's gaps of GaN and AlN are 8% too narrow, and the other hybrids' 5 to 16% too wide. Oxides' gaps may be further off.", "relaxation_energies": "Missed. 20 were too large by 0.17 eV on average (53% of the measured mean), as an offset and not a factor, and the other hybrids' were larger still. In GaN about 0.07 eV of that comes from how the measured ones are defined. Changes within a host were good to 28%, and those over 0.1 eV had the right sign in 96% of pairs. Ten phonon energies were 37% too low, largely as they leave out the ions beyond the cell.", "light": "Missed. All 16 energies were too low, by 0.45 eV on average (17%; DD-r²SCAN's missed by 12% and HISS's by 11%) and by up to 1.3 in ZnO, though changes over 0.2 eV within a host all had the right sign. Ten widths in GaN were within 11% on average, but their order was unreliable.", "cross_sections": "Missed badly. 30 of 44 got a value. The 16 that release under three times their relaxation energy were off by a median factor of 10, and by up to 10⁵. The other 14 were off by a median factor of about 6,000, and by up to 10¹⁰ or more, nearly all too low, as were all 7 at attractive centres.", "barriers": "Missed. The cross-sections' own had a value for only 11, which missed by 0.02 eV on average, or as much as their size. Of the 16 classical barriers on the curves, 8 were under 0.1 eV, and the rest were 0.12 to 2.3 eV. So a high barrier or a small cross-section here doesn't show that the real capture is slow."}, "known_error": "A random sample, of 69 levels of 25 defects, was repeated in HSE06 in a cell about twice as large, at one k-point. In gaps over 2 eV the levels moved by 0.3% of the gap on average, the relaxation energies by 1.5% of their mean and the barriers by 5% of theirs. In narrower gaps those were 1.3%, 7% and 27%, the last mostly in a few cases. Cross-sections typically moved under twofold, but at worst by over 10⁵ (in Ge). By the later, fuller set of those repeats, about one in nine distances between the minima, and one in seven Huang–Rhys factors, moved by 10% or more. Searching 26 crossings in all coordinates changed their barriers by about 20% of their mean, and lowered 5 by over 0.1 eV. In a small cell, VASP's HSE06 repeated 172 sums of the two relaxation energies to 0.3% of their mean in the wider gaps, and to 0.5% in the narrower. In one more it ended in another electronic state, and was 55% higher. A barrier that rests on an extended curve is rough. Searching 47 defects again, with three times the random moves, found a state that was over 0.1 eV lower at 5 of their 154 stable charges (3%), all in oxides.", "definitions": "Q is the mass-weighted distance along the straight line from the higher charge's minimum (x = 0) to the lower's (x = 1). A charge's relaxation energy is its energy at the other's structure above its own minimum. Its phonon energy is from the cell's curvature along Q about that minimum, and its Huang–Rhys factor counts the phonons in its relaxation. A barrier on the curves is the least classical energy at which the two states meet, with the carrier at its band's edge. Tunnelling or a crossing off the line can make a real activation energy far lower, and a repulsive centre's field adds to it. Marcus's is (released − λ)²/4λ, for the mean relaxation energy λ, where the two are within twofold. A capture is inverted if it releases more than the final charge's relaxation energy. Light's energies are vertical ones, between the level and that band's edge. They're given where they lie in the gap and both charges keep the carrier on the defect, and don't show that it glows. A width is at half height, for a Gaussian. It takes one vibration along the line for all those in the cell, and so is narrower than they would give wherever soft and stiff ones both take part. A cross-section is for direct capture by many phonons alone, into one final structure, and is the coefficient over √(3kT/m), with the density-of-states mass. It leaves out capture through excited or hydrogen-like states, other vibrations, Auger capture and light, so a real one can be far larger. The carrier is taken to be in its band, though many oxides trap holes by themselves. A host's atom between the sites, with an empty site beside it, has sometimes just swung aside by about 1 Å, with its bonds whole. A small v is a vacancy.", "notes_with_values_in_HSE06_unless_they_name_another_method": ["In this host HSE06 traps a hole with no defect, about 0.18 eV from its band's edge. So a defect binds one only by as much as its level is deeper than that."], "band_gap_eV": {"HSE06": 5.29, "DD-r²SCAN": 6.01, "HISS": 6.14, "r²SCAN": 4.15}, "level_above_valence_band_eV": {"HSE06": 4.14, "DD-r²SCAN": 4.71, "HISS": 4.76, "r²SCAN": 3.31}, "distance_between_the_minima_u½Å": {"HSE06": 2.38, "DD-r²SCAN": 2.33, "HISS": 2.37, "r²SCAN": 2.57}, "longest_move_of_an_atom_Å": {"HSE06": 0.29, "DD-r²SCAN": 0.28, "HISS": 0.28, "r²SCAN": 0.29}, "part_of_each_relaxation_energy_from_ions_beyond_the_cell_eV": 0.27, "states": [{"charge": -2, "net_spin_μB": 1, "structure_in_HSE06": "One Cu lies 0.67 Å from a 7-fold site of Zr, with 4 O at 1.91 to 2.10 Å.", "relaxation_energy_eV": {"HSE06": 1.11, "DD-r²SCAN": 1.12, "HISS": 1.19, "r²SCAN": 1.01}, "phonon_energy_meV": {"HSE06": 39, "DD-r²SCAN": 40, "HISS": 41, "r²SCAN": 34}, "Huang_Rhys_factor": {"HSE06": 25.0, "DD-r²SCAN": 24.0, "HISS": 26.0, "r²SCAN": 25.0}}, {"charge": -3, "net_spin_μB": 0, "structure_in_HSE06": "One Cu lies 0.73 Å from a 7-fold site of Zr, with 4 O at 1.98 to 2.52 Å.", "relaxation_energy_eV": {"HSE06": 1.08, "DD-r²SCAN": 1.09, "HISS": 1.21, "r²SCAN": 0.87}, "phonon_energy_meV": {"HSE06": 34, "DD-r²SCAN": 35, "HISS": 36, "r²SCAN": 29}, "Huang_Rhys_factor": {"HSE06": 27.0, "DD-r²SCAN": 26.0, "HISS": 29.0, "r²SCAN": 24.0}}], "electron_capture": {"reaction": "Cu_Zr(-2) + e⁻ → Cu_Zr(-3)", "centre": "repulsive", "energy_released_eV": {"HSE06": 1.15, "DD-r²SCAN": 1.3, "HISS": 1.38, "r²SCAN": 0.84}, "barrier_on_the_curves_eV": {"HSE06": 0.0, "DD-r²SCAN": 0.01, "HISS": 0.01, "r²SCAN": 0.0}, "Marcus's_barrier_eV": {"HSE06": 0.0, "DD-r²SCAN": 0.01, "HISS": 0.01, "r²SCAN": 0.0}, "emitted_light_eV": {"HSE06": 0.07, "DD-r²SCAN": 0.21, "HISS": 0.17}, "absorbed_light_that_frees_the_carrier_eV": {"HSE06": 2.27, "DD-r²SCAN": 2.42, "HISS": 2.57, "r²SCAN": 1.85}, "direct_multiphonon_cross_section_at_300_K_cm²": {"HSE06": 1.5e-19, "DD-r²SCAN": 1.1e-19, "HISS": 1.2e-19, "r²SCAN": 2e-19}, "its_range_among_the_hybrids_in_decades": 0.1, "in_HSE06": {"coupling_eV_per_u½Å": 0.005, "coupling_taken_at": "Cu_Zr(-3)", "Sommerfeld_factor_at_300_K": 0.00028, "coefficient_at_300_K_cm³_per_s": 9.8e-13, "cross_section_cm²": {"150 K": 1.3e-20, "450 K": 4.1e-19}, "its_activation_energy_near_300_K_eV": 0.07}}, "hole_capture": {"reaction": "Cu_Zr(-3) + h⁺ → Cu_Zr(-2)", "centre": "attractive", "energy_released_eV": {"HSE06": 4.14, "DD-r²SCAN": 4.71, "HISS": 4.76, "r²SCAN": 3.31}, "barrier_rests_on_an_extended_curve_in": "r²SCAN", "barrier_on_the_curves_eV": {"HSE06": "over 2.5", "DD-r²SCAN": "over 2.5", "HISS": "over 2.5"}, "Marcus's_barrier_eV": {"HSE06": 2.1, "DD-r²SCAN": "over 2.5", "HISS": "over 2.5", "r²SCAN": 1.49}, "emitted_light_eV": {"HSE06": 3.02, "DD-r²SCAN": 3.59, "HISS": 3.57, "r²SCAN": 2.3}, "its_width_at_0_K_eV": {"HSE06": 0.53, "DD-r²SCAN": 0.53, "HISS": 0.54, "r²SCAN": 0.5}, "absorbed_light_that_frees_the_carrier_eV": {"HSE06": 5.22, "DD-r²SCAN": 5.8, "HISS": 5.96}, "doubts_on_the_cross_section": "In HSE06 the capture releases over three times its relaxation energy, where one vibration gives far too little, and other routes usually take over. An attractive centre often captures much faster through its hydrogen-like states.", "direct_multiphonon_cross_section_at_300_K_cm²": {"HSE06": "under 1e-24", "DD-r²SCAN": "under 1e-24", "HISS": "under 1e-24", "r²SCAN": "under 1e-24"}, "in_HSE06": {"coupling_eV_per_u½Å": 0.012, "coupling_taken_at": "Cu_Zr(-2)", "Sommerfeld_factor_at_300_K": 39.0}}, "agreement_between_methods": {"the_level_lies": {"in the gap's upper half": "HSE06, DD-r²SCAN, HISS and r²SCAN"}, "the_lower_barrier_on_the_curves_is": {"the electron's": "HSE06, DD-r²SCAN, HISS and r²SCAN"}, "the_electron's_capture_is": {"inverted": "HSE06, DD-r²SCAN and HISS", "not inverted": "r²SCAN"}, "the_hole's_capture_is": {"inverted": "HSE06, DD-r²SCAN, HISS and r²SCAN"}, "range_of_λ_among_the_hybrids_as_percent_of_its_mean": 9}, "atoms_in_HSE06": {"orbital_that_takes_the_carrier": "By Löwdin's projections at x = 0.5 and one k-point, which can make like atoms differ, it has 71% on Cu1 (mostly d) and 6% on O2 (mostly p), and 1% on the half of the atoms that is furthest from the defect.", "bonds_and_near_distances_that_change_most_Å_from_-2_to_-3": ["O4–Cu1 2.102 → 2.523", "O4–Zr3 2.261 → 2.127", "Zr1–O2 2.112 → 2.031", "O1–Cu1 1.908 → 1.979", "Zr2–O2 2.013 → 1.945", "O5–Zr1 2.250 → 2.313"], "columns": "atom | place at x = 0, in Å from the defect's middle | move to x = 1, in Å | moments at x = 0 and 1, in μB | Bader charges likewise", "nearest_atoms": ["Cu1 | 0.00 0.00 0.00 | -0.10 0.10 -0.02 | 0.74 0.00 | 1.28 0.76", "O2 | -1.46 0.97 -0.83 | -0.10 0.13 -0.12 | 0.06 0.00 | -1.29 -1.29", "O3 | 0.98 1.47 0.85 | 0.06 0.01 0.07 | 0.04 0.00 | -1.35 -1.35", "O4 | 1.41 -1.13 1.08 | 0.20 -0.16 0.13 | 0.06 0.00 | -1.35 -1.36", "Zr1 | -2.07 0.31 -2.74 | -0.02 0.03 -0.02 | 0.00 0.00 | 2.72 2.71", "Zr2 | -2.60 2.49 -0.17 | -0.04 0.03 -0.01 | 0.01 0.00 | 2.71 2.69", "Zr3 | 2.49 -2.64 -0.21 | 0.00 0.01 0.02 | 0.00 0.00 | 2.73 2.73", "O5 | -3.76 1.47 -1.80 | -0.11 0.01 -0.02 | 0.00 0.00 | -1.40 -1.40"]}, "curves_in_HSE06": {"columns": "x | Q in u½Å | the cell's energy in eV above its own minimum, of Cu_Zr(-2) | of Cu_Zr(-3). Brackets mark a point that the curve leaves out, as one charge's electrons are changing their state there or before it, and a dash one that wasn't obtained.", "points": ["-1.23 | -2.94 | 2.678 | (4.944)", "-0.98 | -2.34 | 1.464 | 3.591", "-0.70 | -1.67 | 0.651 | 2.502", "-0.39 | -0.92 | 0.174 | 1.602", "0.00 | 0.00 | 0.000 | 0.814", "0.25 | 0.59 | 0.060 | 0.455", "0.50 | 1.19 | 0.227 | 0.201", "0.75 | 1.78 | 0.490 | 0.050", "1.00 | 2.38 | 0.841 | 0.000", "1.42 | 3.37 | 1.614 | 0.138", "1.87 | 4.45 | 2.703 | 0.596", "2.34 | 5.57 | 4.084 | 1.393", "2.84 | 6.76 | 5.795 | 2.591"]}, "host_crystal": {"primitive_cell_Å": ["5.1534 0.0000 -0.0098", "0.0000 5.2249 0.0000", "-0.8617 0.0000 5.2606"], "supercell_matrix": [[-1, -2, -1], [1, -2, 1], [-2, 1, 1]], "nearest_image_Å": 12.5, "means_over_directions_in_r²SCAN": {"optical_permittivity": 4.86, "static_permittivity": 20.1, "mean_longitudinal_optical_phonon_meV": 87}, "masses_of_one_band_and_valley_in_HSE06": {"electron": {"density_of_states": 3.1, "harmonic_mean": 1.4}, "hole": {"density_of_states": 3.3, "harmonic_mean": 2.6}}}, "run_times": ["HSE06 relaxation and search for lower electronic states in our DFT code, 3 runs (144 atoms): 25 to 27 s each on one H100.", "HSE06 in our DFT code: both charges' relaxations, the points of both curves, and the searches for lower electronic states (144 atoms): 194 s on one H100.", "HSE06 relaxation of the perfect supercell, and band edges in the primitive cell, in our DFT code (144 atoms): 16 s on one H200.", "HSE06 electron–phonon couplings with the band edges in our DFT code (144 atoms): 170 s on one H100.", "DD-r²SCAN in our DFT code: both charges' relaxations, the points of both curves, and the searches for lower electronic states (144 atoms): 241 s on one H100.", "DD-r²SCAN relaxation of the perfect supercell, and band edges in the primitive cell, in our DFT code (144 atoms): 24 s on one H200.", "HISS in our DFT code: both charges' relaxations, the points of both curves, and the searches for lower electronic states (144 atoms): 256 s on one H100.", "HISS relaxation of the perfect supercell, and band edges in the primitive cell, in our DFT code (144 atoms): 33 s on one H200.", "r²SCAN in our DFT code: both charges' relaxations, the points of both curves, and the searches for lower electronic states (144 atoms): 961 s on 32 vCPUs (AMD EPYC 9755).", "r²SCAN relaxation of the perfect supercell, and band edges in the primitive cell, in our DFT code (144 atoms): 12 s on 32 vCPUs (AMD EPYC)."]}